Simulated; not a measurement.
{"formula": "Mg2RuH6", "space_group": "Fm-3m", "property": "effective masses", "method": {"name": "r²SCAN without spin–orbit coupling or phonons, as the bare bands' conductivity masses, averaged over each edge's carriers at 300 K", "program": "The DFT code and BoltzTraP2 26.3.1"}, "notes": ["The distance to the next band is the least at one k-point, among the states within 0.1 eV of the edge.", "The remaining notes are on the crystal's structure and ground state.", "The gap in r²SCAN is typically 20 to 30% too narrow, by our tests."], "caution": "Some of these results are doubtful; see the notes after them.", "values": {"electron_mass_mₑ": 0.69, "electron_density_of_states_mass_mₑ": 2.4, "effective_density_of_conduction_states_at_300_K_per_cm3": 9.1e+19, "conduction_bottom_at": "X", "distance_to_the_next_conduction_band_eV": 2.39, "hole_mass_mₑ": 8.7, "hole_density_of_states_mass_mₑ": 37, "effective_density_of_valence_states_at_300_K_per_cm3": 5.7e+21, "valence_top_at": "W", "distance_to_the_next_valence_band_eV": 0.0}, "structure": {"cell": {"a": 6.605}, "sites": [["Mg", "8c", 0.25, 0.25, 0.25], ["Ru", "4a", 0, 0, 0], ["H", "24e", 0.2526, 0, 0]], "relaxed_in": "r²SCAN", "starting_structure": "a calculated one from the Materials Project"}, "ground_state": {"method": "r²SCAN", "program": "dft", "energy_above_hull_meV_per_atom": 0, "magnetic_order": "none"}, "notes_on_the_results": {"notes": ["The valence band comes within 0.02 eV of its top at X too."], "on_the_method": {"known_error": "We have no test on bands as narrow as its holes', whose masses depend strongly on the functional, and whose real carriers often hop as small polarons."}}, "run_times": {"this_property": ["r²SCAN single point with band energies, 6 runs (9 atoms, 5×5×5 k-mesh): from 4 s (bands at 35 k-points) to 9 s (bands at 320 k-points) on 4 vCPUs (AMD EPYC), summing to 38 s.", "BoltzTraP2, band interpolation and Boltzmann transport (9 atoms, 4 bands, 439 irreducible k-points): 8 s on 4 vCPUs (AMD EPYC).", "Together these used 3.1 vCPU-minutes."]}}